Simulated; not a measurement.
{"material": "A free film of polar orthorhombic (Pca2₁) Hf0.5Zr0.5O2 with (110) faces, 8 layers of cations thick, at its crystal's own lattice, with 4 × (H2O taken up) on each face of the cell", "series": ["A free film of polar orthorhombic (Pca2₁) Hf0.5Zr0.5O2 with (110) faces, 8 layers of cations thick, at its crystal's own lattice, with both faces ended alike. What changes is the ending.", "A free film of a compound in the phase polar orthorhombic (Pca2₁) with (110) faces, 8 layers of cations thick, at its crystal's own lattice, with 4 × (H2O taken up) on each face of the cell. What changes is the compound.", "A free film of Hf0.5Zr0.5O2 with faces that come from the fluorite cube's {110}, 8 layers of cations thick, at its crystal's own lattice, with 4 × (H2O taken up) on each face of the cell. What changes is the phase and its face.", "A free film of polar orthorhombic (Pca2₁) Hf0.5Zr0.5O2 with (110) faces, 8 layers of cations thick, at its crystal's own lattice, with n × (H2O taken up) on each face of the cell. What changes is the number n."], "method": "Plane-wave PAW DFT in VASP 6.6.1, with static nuclei and a 600 eV cutoff, on a neutral periodic film of Zr8Hf8O40H16 with 14 Å of vacuum and a dipole correction. It was cut from the crystal's r²SCAN+rVV10 structure (indexed on a cell of 5.249, 5.038 and 5.061 Å at 90.0°, 90.0° and 90.0°), with a face of 5.061 × 7.274 Å at 90.0°. Hf and Zr fill alternate planes, which cross the film. Energies are on a 2×1 k-mesh that is shifted off Γ. Levels are on a 2×2 one with Γ, which can miss a band's edge, and so are HSE06's energies, as differences from r²SCAN+rVV10's. One-shot HSE06 is HSE06's energy and levels on r²SCAN+rVV10's orbitals, without self-consistency. There is no vibrational energy, substrate or electrode. The learned potential PET-MAD, with an electrostatic term of ours, relaxed 824 arrangements of a face on 1 cut of the crystal, with the inside held, and then 48 whole films. With its steps, r²SCAN+rVV10 relaxed 3 structures, and this is the lowest that keeps the phase. The others ended +0.09 and +0.09 eV from it. No larger cell was searched, and no other phase unless the film fell into it. Every atom was free, with no symmetry. The other functionals' values are single points on that structure and on its crystal's. By our own marks, a film keeps its phase if at most a twentieth of its middle layers' bonds break, as few are new, and as vectors they lie within 0.35 Å of the crystal's on average. A bond that moves by over 1.2 Å counts as broken.", "known_errors": ["r²SCAN+rVV10's adsorption energies of water, with no vibrations, against 10 heats measured on oxides' powders: 39% off on average (our mark is 25%), and 10 are too large in size; the changes between them are 59% off (mark 50%), and 26 of 33 go the right way. This missed our marks.", "r²SCAN+rVV10's adsorption energies of water and ammonia, with no vibrations, against 6 from thermal desorption off single faces of TiO2 and MgO: 24% off on average (our mark is 25%), and 5 are too large in size; the changes between them are 40% off (mark 50%), and 6 of 6 go the right way. This met our marks.", "r²SCAN+rVV10's surface energies with water, against 7 measured on powders: 62% off on average (our mark is 25%), and 0 are too large in size; the changes between them are 92% off (mark 50%), and 13 of 17 go the right way. This missed our marks.", "The crystals' ionisation energies in HSE06, one-shot or self-consistent, against 9 from photoemission on oxides and GaN: 7% off on average (our mark is 10%), and 3 are too large in size; the changes between them are 71% off (mark 50%), and 24 of 27 go the right way. This missed our marks.", "A search with twice the effort, from another seed, found a lower form, by over 0.02 J/m², in 3 of 34 films with an ending or moved ions that keep their phase. The largest gain was 0.09 J/m², or 8% of their mean surface energy.", "The records give the forms so found, but a film with no such start may have missed as much.", "With hydrogen on the faces, the levels depend on which of several nearly tied arrangements is lowest. In 33 of our first 94 watered films with several forms, those within 0.1 eV of each other differed by over 0.5 eV in the vacuum's step, and by up to 1.9 eV, or 30% of an ionisation energy.", "In PBEsol, Quantum ESPRESSO's energies for each area differ from VASP's by 1.1% on average, in 82 of our bare films.", "On average over the 306 of our bare Hf0.5Zr0.5O2 films that had both, one-shot HSE06 differs from self-consistent HSE06 by 0.2% in the energy for each area, +0.05 eV (+0.6%) in the ionisation energy and +0.13 eV (+2.4%) in the gap."], "doubts": ["Some of these results are doubtful; see the notes after them."], "thickness_at_the_crystal's_density_nm": 1.45, "r²SCAN+rVV10_phase": "Of the 78 bonds that its middle has as cut, it has broken 0, and it has made 0 new. As vectors they lie 0.05 Å from the crystal's. The coordination there is 6.8. So it keeps its phase.", "energies": {"about": "The film's energy over that of its crystal and the gases, for the area of its two faces, so it's their mean. The cell takes up 8 H2O, as free molecules at 0 K.", "surface_energy_J_per_m2": {"r²SCAN+rVV10": -0.683, "r²SCAN": -0.673, "PBEsol": -0.731, "LDA": -1.179, "one-shot HSE06": -0.495}, "the_compound's_usual_phase": "monoclinic (P2₁/c)", "the_film's_energy_over_that_phase's_crystal_and_the_gases_meV_per_cation": {"r²SCAN+rVV10": -156.8, "r²SCAN": -137.9, "PBEsol": -154.0, "LDA": -294.9, "one-shot HSE06": -75.5}, "its_own_crystal's_part_of_that_meV_per_cation": {"r²SCAN+rVV10": 39.3, "r²SCAN": 55.3, "PBEsol": 55.8, "LDA": 43.9, "one-shot HSE06": 66.7}, "coverage": "10.87 × (H2O taken up) per nm²", "energy_of_the_change_from_the_bare_film_eV": {"for": "each (H2O taken up)", "r²SCAN+rVV10": -1.52, "r²SCAN": -1.376, "PBEsol": -1.334, "LDA": -1.702, "one-shot HSE06": -1.199, "methods_agree_on_the_sign": "yes"}}, "r²SCAN+rVV10_stress": {"about": "The film's stress beyond its crystal's, as the mean of its two faces. It's positive where a face would shrink, and x is along the cell's first axis.", "surface_stress_N_per_m": {"xx": -0.63, "yy": -0.31, "xy": 0.0}}, "r²SCAN+rVV10_polarisation": {"cations'_mean_shift_against_the_anions_along_x_y_and_the_normal_A": {"in_the_crystal": [-0.289, 0.0, 0.0], "in_the_film's_middle": [-0.278, 0.0, 0.0]}, "about_that_shift": "The film's is the crystal's, plus the mean change in each middle cation's offset from the centre of the 8 anions that are its nearest in the unstrained crystal.", "that_shift_in_the_middle_along_the_crystal's_as_percent_of_it": 96}, "levels_eV": {"the_top's_vacuum_over_the_bottom's": {"r²SCAN+rVV10": 0.0, "r²SCAN": 0.0, "PBEsol": 0.0, "LDA": 0.0}, "about_the_edges": "Against the vacuum beside each face. The film's own edges are its last filled and first empty levels, wherever in the film they lie. The crystal's edges are those of the bulk, placed by the mean potential at the middle layers' cations, so they leave out surface states and confinement.", "the_film's_own_edges": {"r²SCAN+rVV10": {"top": {"ionisation_energy": 6.82, "electron_affinity": 2.12}, "bottom": {"ionisation_energy": 6.83, "electron_affinity": 2.13}, "gap": 4.7}, "one-shot HSE06": {"top": {"ionisation_energy": 7.58, "electron_affinity": 1.63}, "bottom": {"ionisation_energy": 7.58, "electron_affinity": 1.64}, "gap": 5.94}}, "the_crystal's_edges": {"r²SCAN+rVV10": {"top": {"ionisation_energy": 6.79, "electron_affinity": 2.2}, "bottom": {"ionisation_energy": 6.8, "electron_affinity": 2.21}, "gap": 4.58}, "one-shot HSE06": {"top": {"ionisation_energy": 7.54, "electron_affinity": 1.71}, "bottom": {"ionisation_energy": 7.55, "electron_affinity": 1.72}, "gap": 5.83}}, "change_in_the_crystal's_ionisation_energy_from_the_bare_film_as_the_faces'_mean": {"r²SCAN+rVV10": 0.63, "one-shot HSE06": 0.63, "methods_agree_on_the_sign": "yes"}}, "r²SCAN+rVV10_structure": {"about": "Coordinations are Hoppe's effective ones, with their weighted bond lengths. An anion's charge is Bader's, with its hydrogens'. A face's anions are those down to 1.2 Å under its outer layer of cations.", "space_group_within_0.05_A": "P2_1", "its_cut_leaves_two_like_faces": true, "the_crystal": {"coordination": 6.8, "bond_A": 2.139, "bader_charge_e": 2.67, "anions": ["4 O on 3 cations at 2.11 Å, -1.33 e", "4 O on 4 cations at 2.18 Å, -1.34 e"]}, "layers_of_cations_from_the_top": {"coordination": [6.7, 6.5, 6.8, 6.7, 6.7, 6.8, 6.5, 6.7], "bond_A": [2.135, 2.129, 2.138, 2.137, 2.137, 2.138, 2.129, 2.135], "bader_charge_e": [2.69, 2.67, 2.68, 2.67, 2.67, 2.68, 2.67, 2.69]}, "spacings_between_them_A": [1.602, 2.034, 1.6, 2.043, 1.6, 2.035, 1.602], "their_changes_from_the_crystal's_percent": [1.6, -1.2, 1.5, -0.8, 1.5, -1.2, 1.6], "each_face's_anions_and_any_foreign_ones_inside": {"top": ["3 O on 3 cations at 2.09 Å, -1.31 e", "2 OH on 1 cation at 2.12 Å, -0.69 e", "1 OH on 2 cations at 2.19 Å, -0.70 e", "1 OH on 3 cations at 2.26 Å, -0.70 e", "1 OH2 on 0 cations, +0.00 e", "1 OH2 on 1 cation at 2.26 Å, -0.01 e"], "bottom": ["3 O on 3 cations at 2.09 Å, -1.31 e", "2 OH on 1 cation at 2.12 Å, -0.69 e", "1 OH on 2 cations at 2.19 Å, -0.70 e", "1 OH on 3 cations at 2.26 Å, -0.70 e", "1 OH2 on 0 cations, +0.00 e", "1 OH2 on 1 cation at 2.26 Å, -0.01 e"]}, "cell_A": [[5.061, 0.0, 0.0], [0.0, 7.274, 0.0], [0.0, 0.0, 31.8]], "fractional_positions": {"O": "0.2017 0.4542 0.7794; 0.6924 0.2152 0.7565; 0.5195 0.8534 0.7550; 0.0231 0.8119 0.7523; 0.4892 0.5170 0.7090; 0.1312 0.1479 0.7066; 0.9745 0.5091 0.6949; 0.6319 0.0096 0.6787; 0.1182 0.8068 0.6664; 0.5063 0.3074 0.6405; 0.6016 0.6859 0.6384; 0.0097 0.2724 0.6366; 0.1024 0.6049 0.5920; 0.5072 0.0053 0.5917; 0.0067 0.9811 0.5876; 0.6122 0.4885 0.5645; 0.1152 0.2792 0.5500; 0.5015 0.7824 0.5267; 0.6107 0.1605 0.5229; 0.0013 0.7615 0.5225; 0.5015 0.4842 0.4775; 0.1108 0.0852 0.4771; 0.0016 0.4633 0.4733; 0.6154 0.9665 0.4500; 0.1122 0.7572 0.4355; 0.5067 0.2645 0.4124; 0.0071 0.2403 0.4083; 0.6024 0.6407 0.4080; 0.5100 0.9731 0.3635; 0.1017 0.5596 0.3617; 0.0065 0.9381 0.3595; 0.6187 0.4386 0.3336; 0.1323 0.2358 0.3214; 0.4747 0.7363 0.3051; 0.6315 0.0975 0.2934; 0.9894 0.7285 0.2910; 0.5232 0.4333 0.2477; 0.0195 0.3921 0.2451; 0.1928 0.0301 0.2436; 0.7011 0.7914 0.2206", "H": "0.9300 0.8541 0.7769; 0.1185 0.5743 0.7756; 0.0615 0.3670 0.7733; 0.5650 0.2861 0.7722; 0.5590 0.9866 0.7579; 0.3192 0.8372 0.7548; 0.3733 0.4969 0.7338; 0.1272 0.0542 0.7283; 0.6274 0.1913 0.2717; 0.8732 0.7486 0.2663; 0.8192 0.4082 0.2452; 0.0590 0.2588 0.2421; 0.0651 0.9594 0.2278; 0.5607 0.8786 0.2266; 0.6182 0.6713 0.2244; 0.4301 0.3911 0.2231", "Zr": "0.7611 0.7559 0.6996; 0.2638 0.0449 0.6444; 0.7560 0.2404 0.5843; 0.2513 0.5274 0.5302; 0.7513 0.7183 0.4699; 0.2560 0.0053 0.4158; 0.7639 0.2004 0.3556; 0.2613 0.4894 0.3004", "Hf": "0.7540 0.2759 0.6940; 0.2486 0.5321 0.6484; 0.7502 0.7555 0.5807; 0.2527 0.0113 0.5341; 0.7526 0.2345 0.4659; 0.2503 0.4902 0.4194; 0.7487 0.7133 0.3516; 0.2543 0.9695 0.3060"}}, "notes_on_the_results": {"doubts": ["Some of its molecules are on no cation, and can turn at little cost, so its levels and the vacuum's step are those of just one of many nearly tied arrangements."]}, "run_times": ["a crystal's r²SCAN+rVV10 relaxation in VASP, with steps from PET-MAD, 2 runs (12 atoms): 219 to 255 s each on 16 vCPUs (AMD EPYC).", "a search of the faces with the learned potential PET-MAD, 5 runs (48 to 72 atoms): 135 to 808 s each on 16 vCPUs (AMD EPYC, Intel Xeon).", "a film's r²SCAN+rVV10 relaxation in VASP, with steps from PET-MAD, 4 runs (48 to 72 atoms): 415 to 897 s each on 16 vCPUs (AMD EPYC, Intel Xeon).", "relaxations with the learned potential PET-MAD, 4 runs (48 to 72 atoms): 35 to 72 s each on 8 vCPUs (Intel Xeon).", "a film's single points in VASP, in r²SCAN+rVV10, r²SCAN, PBEsol and the LDA, with Bader's charges by critic2, 2 runs (48 to 72 atoms): 600 to 1,135 s each on 16 vCPUs (AMD EPYC).", "a film's one-shot HSE06 single point in VASP, after one in r²SCAN+rVV10, 2 runs (48 to 72 atoms): 728 to 1,465 s each on 16 vCPUs (AMD EPYC).", "a crystal's single points in VASP, in r²SCAN+rVV10, r²SCAN, PBEsol and the LDA, with Bader's charges by critic2 (12 atoms): 133 s on 8 vCPUs (AMD EPYC).", "a crystal's one-shot HSE06 single point in VASP, after one in r²SCAN+rVV10, 3 runs (12 atoms): 177 to 210 s each on 8 vCPUs (AMD EPYC).", "a crystal's single points in VASP, in r²SCAN+rVV10, r²SCAN, PBEsol and the LDA, with Bader's charges by critic2, 2 runs (12 atoms): 215 to 322 s each on 16 vCPUs (AMD EPYC).", "a film's HSE06 single point in VASP, after one in r²SCAN+rVV10 (48 atoms): 4,729 s on 32 vCPUs (AMD EPYC).", "a crystal's HSE06 single point in VASP, after one in r²SCAN+rVV10 (12 atoms): 884 s on 32 vCPUs (AMD EPYC).", "a molecule's r²SCAN+rVV10 relaxation in VASP, and its single points in the other functionals (3 atoms): 457 s on 16 vCPUs (AMD EPYC)."]}